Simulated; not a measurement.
{"formula": "Ba2B4Se13", "space_group": "P2_1/c", "property": "point defect", "of": {"defect": "P on Se's site", "site": ["Se", "4e", 0.0395, 0.1501, 0.8381]}, "method": {"name": "r²SCAN supercell at one k-point, searched from several starting structures in PBEsol, corrected for its size, and set against HSE06's band edges", "program": "VASP 6.6.1, with our DFT code for the band edges and the permittivity, and pydefect 0.10.1 for the correction", "known_error": "Twenty-four acceptors' levels were 0.26 eV from measured ones on average, and mostly too deep, and localised holes were up to 0.8 eV too deep; formation energies were 0.5 eV off for Schottky and Frenkel pairs, nearly all in halides, and a like calculation of neutral oxygen vacancies was 0.8 eV off."}, "notes": ["Charges from +1 to −1 were calculated, in a supercell of 76 atoms whose images lie 11.8 Å apart. There, at one mean-value k-point, away from Γ, VASP relaxed eleven defect structures with PBEsol, and then, with r²SCAN, the best at each charge that the defect held. A relaxation stops, often at its first step in the second functional, once it is predicted to gain under 4 meV more in the first or 8 meV in the second, and that gain is counted. One that runs out of steps may have up to 50 meV left. The size correction (after Kumagai and Oba) uses a static permittivity of 8.4 to 11.1 by axis. Of three sites it is on the one that is lowest at a charge of −1, by 0.38 and 0.58 eV in PBEsol. Its other charges were started only there, and on another site its levels may differ. Of the 13 sites that Se has, only three were calculated.", "Only the nearest neighbours are listed, so longer bonds may be left out.", "The remaining notes are on the crystal's structure and ground state.", "The gap in r²SCAN is typically 20 to 30% too narrow, by our tests."], "caution": "Some of these results are doubtful; see the notes after them.", "values": {"host_band_gap_eV": 2.25, "stable_charges": [0, -1], "further_charges_may_be_stable": true, "transition_levels": [{"charges": "0/-1", "above_valence_band_eV": 0.82, "below_conduction_band_eV": 1.43, "kind": "hole localised at the defect"}], "formation_energy_with_fermi_level_at_valence_band_top_eV": {"0": 1.76, "-1": 2.57}, "formation_energy_with_fermi_level_in_mid_gap_eV": 1.45, "growth_for_these_energies": {"favours_the_defect": "most", "chemical_potentials_from_elements_at_0_K_eV": {"P": -0.82, "Se": -0.11}, "in_equilibrium_with": ["solid BSe from our own calculations", "solid BSe₂ from the Materials Project", "solid Ba₂P₂Se₆ from the Materials Project"]}, "unpaired_electrons": {"0": 1, "-1": 0}}, "structure": {"cell": {"a": 12.89, "b": 11.791, "c": 13.103, "beta": 103.54}, "sites": [["Ba", "4e", 0.1028, 0.1008, 0.2197], ["Ba", "4e", 0.3624, 0.5909, 0.1081], ["B", "4e", 0.0299, 0.726, 0.0876], ["B", "4e", 0.2167, 0.2204, 0.52], ["B", "4e", 0.2368, 0.7314, 0.2948], ["B", "4e", 0.4842, 0.7269, 0.3993], ["Se", "4e", 0.0395, 0.1501, 0.8381], ["Se", "4e", 0.0864, 0.1153, 0.4878], ["Se", "4e", 0.1026, 0.6823, 0.4905], ["Se", "4e", 0.1323, 0.6254, 0.1951], ["Se", "4e", 0.1655, 0.6734, 0.8915], ["Se", "4e", 0.1849, 0.1131, 0.9844], ["Se", "4e", 0.2821, 0.2061, 0.6777], ["Se", "4e", 0.2976, 0.6422, 0.7144], ["Se", "4e", 0.3107, 0.1433, 0.433], ["Se", "4e", 0.3543, 0.621, 0.3706], ["Se", "4e", 0.419, 0.1545, 0.1857], ["Se", "4e", 0.4415, 0.6087, 0.8637], ["Se", "4e", 0.4552, 0.2255, 0.9426]], "relaxed_in": "r²SCAN", "starting_structure": "a measured one from the Crystallography Open Database"}, "ground_state": {"method": "r²SCAN", "program": "our DFT code", "energy_above_hull_meV_per_atom": 0, "magnetic_order": "none"}, "notes_on_the_results": {"notes": ["Aligned by the mean electrostatic potential, HSE06's valence-band top lies 0.35 eV below r²SCAN's, and its conduction-band bottom 0.29 eV above r²SCAN's, whose gap is 1.61 eV with the supercell's settings. Unless it is said below, a deep level stays put while those edges move, so its depth changes by that edge's shift.", "At the level (0/−1) the hole is localised on and around one P (one with 1 B and 2 Se neighbours). Its energy is taken from the orbital that it empties, in the distorted cell with that orbital filled, since r²SCAN would spread it out, and moves with the valence-band top from r²SCAN to HSE06. In our tests holes that spread this far over their neighbours came out 0.2 to 0.3 eV too deep in a cell of the usual size.", "At a charge of −1, it has 1 B at 1.97 Å and 2 Se at 2.27 to 2.34 Å, where Se had 1 B at 2.07 Å and 1 Se at 2.39 Å, and lies 0.4 Å off the site, and one Se atom has moved 0.8 Å towards the defect's site. At a charge of +1, it has 1 B at 1.95 Å and 1 Se at 2.18 Å, where Se had 1 B at 2.07 Å and 1 Se at 2.39 Å, and lies 0.6 Å off the site. At a charge of 0 the defect has the localised hole. 33% of its orbital is on one P, with 44% in all on three Se, up to 5.2 Å away. The P's bond to B, of 1.97 Å, hardly changes, and its 2 bonds to Se, of 2.27 to 2.34 Å, change by between −0.05 and +0.68 Å. The P moves 0.33 Å relative to those neighbours. A bond breaks between one P and one Se, which part from 2.34 to 3.01 Å. A bond forms between two Se, which close from 3.36 to 2.40 Å.", "The following capture's numbers are only for information, and aren't settled, since the carrier is loosely trapped, and in GaN such a one's emission came out 0.8 eV too low. At a charge of 0 the defect can capture an electron from the conduction-band bottom, which frees 1.43 eV. The atoms then move, by 12.7 amu^½ Å in mass-weighted distance, and give 0.62 eV to phonons, so the emission peaks at 0.81 eV. Of that relaxation, 0.17 eV is the correction for the cell's size, mostly for the ions' polarisation beyond it. The motion and its forces are only those within the cell. By the forces that set off that motion, the phonons' mean energy is 26 meV, and so the Huang–Rhys factor is 24. That makes the band 0.30 eV wide at half its height in the cold, and 0.44 eV at 300 K. The two states' parabolas cross 0.26 eV up, which is the classical barrier to capture without light. Any error in HSE06's gap passes into these energies.", "The energy at a charge of +1 turns on whether one of its orbitals shifts with a band edge from r²SCAN to HSE06, so neither that nor its levels are settled. Whether the perfect crystal traps a hole as deeply isn't known. Whether a charge more positive than 0 is stable isn't known, since that turns on an energy that this method can't give.", "These numbers aren't settled, and are only for information. With the Fermi level at the valence-band top, the formation energy came out at 1.60 eV at a charge of +1. Counted from the valence-band top, the runs put the level (+1/0) at 0.15 eV."]}, "run_times": {"this_property": ["Our DFT code, r²SCAN single point (76 atoms, 6 k-points): 21 s on 16 vCPUs (AMD EPYC).", "Our DFT code, HSE06 single point with band energies (76 atoms, 2 k-points, bands at 1 k-point): 45 min on 32 vCPUs (AMD EPYC).", "Our DFT code, r²SCAN single point with band energies (76 atoms, 12 k-points, bands at 4 k-points): 39 s on 16 vCPUs (AMD EPYC).", "Our DFT code, r²SCAN DFPT Γ-point phonons, permittivity and Born charges with their ground state (76 atoms, 8 k-points, further k-points of its own for the field's response): 32 min on 16 vCPUs (AMD EPYC).", "pydefect, finite-size charge corrections, 20 runs: 2 to 5 s each on 4 vCPUs, summing to 59 s.", "Its runs, timed or not, include those on the perfect crystal, and any on an element, but not those behind its hull of competing phases."]}}